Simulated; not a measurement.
{"subject": "γ-InSe with As on 3.12% of the Se sites (5.3×10²⁰ cm⁻³)", "series": ["Dopants on 3.12% of the Se sites of γ-InSe (5.3×10²⁰ cm⁻³)", "As on Se in γ-InSe"], "host": {"name": "γ-InSe", "space_group": "R3m", "conventional_vectors_ang": {"a": [4.019, 0.0, 0.0], "b": [-2.01, 3.481, 0.0], "c": [0.0, 0.0, 25.252]}, "about": "Its lattice was relaxed beforehand in our DFT code, with r²SCAN+rVV10. It's the bulk layered crystal, and not a monolayer. Where the cell has several layers, only one holds a dopant.", "conduction_edge_at": "Z", "valence_edge_at": "Z"}, "cell": {"about": "One neutral dopant in a periodic cell with the undoped lattice, so the dopants form an ordered array, all of them substitutional, with no pairs, clusters or compensating defects. It doesn't show whether so much can be dissolved, or how much of it would be active in a real sample. In particular, one neutral dopant can't form a negative DX centre by taking another's electron.", "formula": "In32Se31As", "nearest_dopants_apart_ang": 12.5, "vectors_ang": [[-8.038, 4.641, 8.417], [-8.038, -4.641, -8.417], [0.0, -9.282, 8.417]]}, "structure": {"method": "r²SCAN+rVV10 in VASP 6.6.1 (our patched build), on a k-mesh of 3×3×3, through Γ, with our own optimiser. PBEsol first relaxed 12 starts with no symmetry in a cell of 64 atoms: the dopant on each of the 2 distinct sites, and on the best one or two, with its neighbours moved out or in, with a bond broken in either of two ways, and shaken. r²SCAN+rVV10 then relaxed the lowest few there, each with the symmetry that it nearly had, and the best once more with no symmetry and a bond stretched. A form with less symmetry is taken only if it's lower by about 0.03 eV. In r²SCAN+rVV10, a dopant whose valence differs from the replaced atom's began with a moment, and unless one is given lost it, or was lower without it. A hybrid's own relaxation, which wasn't run, might trap a carrier that this leaves free.", "site": "Se 3a, beside 3 In (in its layer's lower half, along z)", "point_group": "3m", "keeps_the_site's_symmetry": true, "dopant's_move_ang": 0.16, "bonds_ang": ["In 2.595", "In 2.595", "In 2.595"], "the_replaced_atom's_bonds_ang": ["In 2.645", "In 2.645", "In 2.645"], "atoms_near_the_dopant_ang": ["As 0.000 0.000 0.000", "In -1.937 1.118 1.316", "In 1.937 1.118 1.316", "In 0.000 -2.237 1.316", "Se -2.008 -1.160 -2.907", "Se 0.000 2.319 -2.907", "Se 2.008 -1.160 -2.907", "Se -2.030 -3.519 0.166", "Se 2.032 3.518 0.166", "Se -2.032 3.518 0.166", "Se -4.063 0.001 0.166", "Se 2.030 -3.519 0.166", "Se 4.063 0.001 0.166", "In 0.000 0.000 -4.175"], "other_forms": [{"energy_over_it_eV": 0.01, "site": "Se 3a, beside 3 In (in its layer's upper half, along z)", "point_group": "3m", "keeps_the_site's_symmetry": true, "dopant's_move_ang": 0.17, "bonds_ang": ["In 2.596", "In 2.596", "In 2.596"]}], "notes": ["Another site or form lies close, and the other methods might prefer it."]}, "lattice_strain": {"method": "r²SCAN+rVV10 in VASP 6.6.1 (our patched build): the doped cell's stress, less the undoped cell's and corrected for the plane waves' cutoff and the forces left on its atoms, over the host's stiffness. This is the strain that would free the cell, to first order, averaged over the dopant's orientations. It includes the free carriers' own effect. The bands below are at the undoped lattice, and the gap's further change is the undoped host's under this strain, in r²SCAN+rVV10.", "known_error": "Against measured lattices, for 17 dopants in Si, Ge, diamond, GaAs, GaSb and two oxides, the median error in the strain over the dopants' density was 0.25 Å³, or 9%, with every sign right, which passed our check. In those oxides, Nb's in SrTiO₃ was 1% too large, and Sn's in In₂O₃ 37% too small. It has no layered host.", "mean_linear_strain_percent": -0.143, "by_axis_percent": {"across c": 0.369, "along c": -1.167}, "linear_strain_over_the_dopants'_density_ang3": -2.7, "gap's_further_change_eV": -0.12}, "bands": {"method": "Each method is a self-consistent run in VASP 6.6.1 (our patched build) on the structure above, with a Gaussian smearing of 0.08 eV and no spin–orbit coupling. Our own script unfolds its orbitals by projecting them on the host's Bloch states. A doped cell's band edge is where most of the weight of the host's edge state has gone, so the dopant's own states may lie in the gap beyond it. Where the dopant splits degenerate states, an edge or valley is the mean of those that fold onto one k-point of the cell. Changes are from the same cell with no dopant, and an edge's own shift is against the mean potential at the cores of the host's atoms beyond the dopant's neighbours. A share on an atom is that of the weight within all the atoms' spheres. Carriers count as free where over half of their orbital (or 35%, if that gives a whole number of them) lies on the host's few states nearest the edge, or nearly all on its nearest dozen, and the edge itself holds some. Two filled orbitals that share one such state evenly count as one. The plane waves reach 330 eV, with the PAW files As_GW, In_d_GW and Se_GW. The undoped host's Fermi surface for that many carriers comes from fine k-meshes of its primitive cell, in the same method, at 0 K, and gives the rigid bands' values. The unfolded band's shift and slope at 4 pairs of k-points then give the values with the dopant, and those with the same carriers in a uniform background in its place. Those points lie away from the array's Bragg planes, on HSE06's surface for the nearest of 0.5, 1, 2 or 3 carriers in the cell. An ordered array also slows an orbital just by mixing in the host's states that it folds nearby, as a random alloy wouldn't. So the slope is divided by that which the same mixture of up to 14 of the nearest would have in the rigid bands. The Fermi level and the edges keep the array's repulsion between those states, except among nearly level ones, whose mean is taken. The optical mass is ne²/ε₀ωp², with ωp unscreened, so a measured plasma edge lies lower by about √ε∞. It has no enhancement by phonons. None of these functionals has the carriers' dynamical screening, which narrows a real doped crystal's gap, and only the hybrid has part of their exchange. The absorption edge is the lowest vertical transition that the carriers don't block, whether or not it's allowed, with no excitons or band tails. The band that holds no carriers is taken to shift as its edge does. The array folds host states near the valence edge onto each other, and the dopant's self-consistent potential mixes them. The scattering potential is the root-mean-square matrix element between those that first become nearly level, about 0.36 eV from the edge and 0.52 Å⁻¹ apart, times the cell's volume. Where a second band is nearly level at the same wavevector, the mean includes the element with it too, which may be zero by symmetry. In the Born approximation the rate of scattering between them goes as its square. It isn't a mobility, and says nothing of scattering between other states. It's left out where the dopant mixes them strongly with further levels.", "known_error": "The masses missed our check against measured plasma energies: for 10 pairs of host and dopant, HSE06's median error was 32%, and the meta-GGAs' 19 to 34%. In HSE06, Mo in In₂O₃ got no mass, and counts as a miss. P in Ge was within 1%, Sn in In₂O₃ about 10% too light, C in GaAs 45% too heavy, and Nb in SrTiO₃ 65% too light. Two labs' masses for Al in ZnO themselves differ by a factor of 1.8. The rise of the absorption edge, or of the Fermi level over the valence edge, missed our check: for 10 donors in oxides and GaN, HSE06's was always above the measured one, by a median of 0.24 eV, or 82%, and the meta-GGAs' by 0.23 to 0.29 eV. It had the right order in 39 of the 41 pairs of one lab's samples that differ by over 0.05 eV. The gap's narrowing by carriers missed our check: for Si in β-Ga₂O₃ and Zn in GaAs, HSE06 gave only about 12% of that inferred from measurements, and the meta-GGAs about 5%. In our tests on F in ZnO and Al in Si, a cutoff of 620 eV with finer grids moved the meta-GGAs' change of gap, Fermi level and mass by at most 1%. For Al in 54 atoms of Si, a finer k-mesh moved HSE06's by 3%, 1% and under 1%. The array's shape matters. For 147 dopants in two shapes of cell, scaled to one concentration, r²SCAN's change of gap differed by a median of 0.012 eV (28% of it), and for one in ten by over 0.04 eV, or more than its own size. Between two shapes of cell, for 120 donors and acceptors in r²SCAN, the dopant's effect on the Fermi level differed by a median of 0.006 eV (2% of its depth), and for one in ten by over 0.04 eV (9%). Its effect on the mass differed by under 4% of the mass for nine in ten. ", "HSE06, a screened hybrid": {"k_mesh": "2×2×2, shifted off Γ", "spin": "It was run without spin.", "outcome": "Each dopant gives 1 free hole to the host's valence band, or 5.3×10²⁰ cm⁻³.", "undoped_gap_eV": 1.118, "gap_change_eV": -0.149, "conduction_edge": {"shift_eV": 0.056, "weight_kept_percent": 99, "on_the_dopant_percent": 1.2}, "valence_edge": {"shift_eV": 0.204, "weight_kept_percent": 87, "on_the_dopant_percent": 8.9, "split_between": [{"shift_eV": -0.52, "weight_percent": 11}, {"shift_eV": 0.204, "weight_percent": 87}]}, "free_holes": {"with_the_dopant": {"fermi_level_below_the_valence_edge_eV": 0.282, "fermi_level_below_the_conduction_edge_eV": 1.252, "absorption_edge's_rise_eV": 0.419, "optical_mass_in_electron_masses": 0.527, "unscreened_plasma_energy_eV": 1.18}, "undoped_in_a_uniform_background": {"gap_change_eV": -0.032, "fermi_level_below_the_valence_edge_eV": 0.333, "absorption_edge's_rise_eV": 0.586, "optical_mass_in_electron_masses": 0.515, "unscreened_plasma_energy_eV": 1.19}, "undoped_with_rigid_bands": {"fermi_level_below_the_valence_edge_eV": 0.32, "absorption_edge's_rise_eV": 0.606, "optical_mass_in_electron_masses": 0.528, "optical_mass_by_axis": {"across c": 1.33, "along c": 0.239}, "unscreened_plasma_energy_eV": 1.18, "states_at_the_fermi_level_per_eV_cm3": 2.8e+21}}, "band_at_the_fermi_surface": {"slope_over_the_undoped_band's": 1.0, "at_each_pair_of_k_points": [1.01, 1.01, 0.97, 1.01], "with_only_the_seven_nearest_put_down_to_the_array": 0.96, "with_the_array's_own_slowing": 0.67, "weight_kept_percent": 65, "on_the_dopant_percent": 15.0, "mostly_in_its_shell": "p", "on_the_replaced_atom_when_undoped_percent": 2.2}, "scattering_potential_for_holes_eV_ang3": 270.0, "notes": ["The mass with the dopant is rough, and may change much with the cell, since the band keeps only 65% of its weight at the sampled k-points."]}, "r²SCAN, a meta-GGA": {"k_mesh": "4×4×4, shifted off Γ", "spin": "It was run without spin.", "outcome": "Each dopant gives 1 free hole to the host's valence band, or 5.3×10²⁰ cm⁻³.", "undoped_gap_eV": 0.809, "gap_change_eV": -0.078, "conduction_edge": {"shift_eV": 0.055, "weight_kept_percent": 99, "on_the_dopant_percent": 1.1}, "valence_edge": {"shift_eV": 0.133, "weight_kept_percent": 90, "on_the_dopant_percent": 7.7, "split_between": [{"shift_eV": -0.54, "weight_percent": 9}, {"shift_eV": 0.133, "weight_percent": 90}]}, "free_holes": {"with_the_dopant": {"fermi_level_below_the_valence_edge_eV": 0.275, "fermi_level_below_the_conduction_edge_eV": 1.006, "absorption_edge's_rise_eV": 0.477, "optical_mass_in_electron_masses": 0.557, "unscreened_plasma_energy_eV": 1.15}, "undoped_in_a_uniform_background": {"gap_change_eV": 0.017, "fermi_level_below_the_valence_edge_eV": 0.311, "absorption_edge's_rise_eV": 0.609, "optical_mass_in_electron_masses": 0.549, "unscreened_plasma_energy_eV": 1.15}, "undoped_with_rigid_bands": {"fermi_level_below_the_valence_edge_eV": 0.312, "absorption_edge's_rise_eV": 0.593, "optical_mass_in_electron_masses": 0.546, "optical_mass_by_axis": {"across c": 1.37, "along c": 0.248}, "unscreened_plasma_energy_eV": 1.16, "states_at_the_fermi_level_per_eV_cm3": 2.9e+21}, "rigid_bands'_change_with_spin_orbit_coupling": {"fermi_level's_depth_eV": 0.013, "optical_mass_percent": 1}}, "band_at_the_fermi_surface": {"slope_over_the_undoped_band's": 0.98, "at_each_pair_of_k_points": [0.98, 0.98, 0.96, 1.0], "with_only_the_seven_nearest_put_down_to_the_array": 0.95, "with_the_array's_own_slowing": 0.7, "weight_kept_percent": 70, "on_the_dopant_percent": 13.0, "mostly_in_its_shell": "p", "on_the_replaced_atom_when_undoped_percent": 2.2}, "scattering_potential_for_holes_eV_ang3": 220.0}, "TASK, a meta-GGA made for band gaps": {"k_mesh": "4×4×4, shifted off Γ", "spin": "It was run without spin.", "outcome": "Each dopant gives 1 free hole to the host's valence band, or 5.3×10²⁰ cm⁻³.", "undoped_gap_eV": 1.483, "gap_change_eV": -0.094, "conduction_edge": {"shift_eV": 0.056, "weight_kept_percent": 99, "on_the_dopant_percent": 1.2}, "valence_edge": {"shift_eV": 0.149, "weight_kept_percent": 89, "on_the_dopant_percent": 8.6, "split_between": [{"shift_eV": -0.549, "weight_percent": 10}, {"shift_eV": 0.149, "weight_percent": 89}]}, "free_holes": {"with_the_dopant": {"fermi_level_below_the_valence_edge_eV": 0.278, "fermi_level_below_the_conduction_edge_eV": 1.668, "absorption_edge's_rise_eV": 0.455, "optical_mass_in_electron_masses": 0.593, "unscreened_plasma_energy_eV": 1.11}, "undoped_in_a_uniform_background": {"gap_change_eV": 0.018, "fermi_level_below_the_valence_edge_eV": 0.324, "absorption_edge's_rise_eV": 0.612, "optical_mass_in_electron_masses": 0.58, "unscreened_plasma_energy_eV": 1.12}, "undoped_with_rigid_bands": {"fermi_level_below_the_valence_edge_eV": 0.325, "absorption_edge's_rise_eV": 0.595, "optical_mass_in_electron_masses": 0.578, "optical_mass_by_axis": {"across c": 1.32, "along c": 0.272}, "unscreened_plasma_energy_eV": 1.13, "states_at_the_fermi_level_per_eV_cm3": 2.8e+21}}, "band_at_the_fermi_surface": {"slope_over_the_undoped_band's": 0.98, "at_each_pair_of_k_points": [0.98, 0.97, 0.96, 0.99], "with_only_the_seven_nearest_put_down_to_the_array": 0.94, "with_the_array's_own_slowing": 0.7, "weight_kept_percent": 67, "on_the_dopant_percent": 15.0, "mostly_in_its_shell": "p", "on_the_replaced_atom_when_undoped_percent": 2.3}, "scattering_potential_for_holes_eV_ang3": 240.0, "notes": ["The mass with the dopant is rough, and may change much with the cell, since the band keeps only 67% of its weight at the sampled k-points."]}, "LAK, a meta-GGA made for gaps and bonding": {"k_mesh": "4×4×4, shifted off Γ", "spin": "It was run without spin.", "outcome": "Each dopant gives 1 free hole to the host's valence band, or 5.3×10²⁰ cm⁻³.", "undoped_gap_eV": 1.15, "gap_change_eV": -0.091, "conduction_edge": {"shift_eV": 0.057, "weight_kept_percent": 99, "on_the_dopant_percent": 1.1}, "valence_edge": {"shift_eV": 0.147, "weight_kept_percent": 89, "on_the_dopant_percent": 8.6, "split_between": [{"shift_eV": -0.515, "weight_percent": 10}, {"shift_eV": 0.147, "weight_percent": 88}]}, "free_holes": {"with_the_dopant": {"fermi_level_below_the_valence_edge_eV": 0.266, "fermi_level_below_the_conduction_edge_eV": 1.325, "absorption_edge's_rise_eV": 0.447, "optical_mass_in_electron_masses": 0.576, "unscreened_plasma_energy_eV": 1.13}, "undoped_in_a_uniform_background": {"gap_change_eV": 0.011, "fermi_level_below_the_valence_edge_eV": 0.309, "absorption_edge's_rise_eV": 0.592, "optical_mass_in_electron_masses": 0.561, "unscreened_plasma_energy_eV": 1.14}, "undoped_with_rigid_bands": {"fermi_level_below_the_valence_edge_eV": 0.31, "absorption_edge's_rise_eV": 0.581, "optical_mass_in_electron_masses": 0.559, "optical_mass_by_axis": {"across c": 1.41, "along c": 0.254}, "unscreened_plasma_energy_eV": 1.14, "states_at_the_fermi_level_per_eV_cm3": 2.9e+21}}, "band_at_the_fermi_surface": {"slope_over_the_undoped_band's": 0.97, "at_each_pair_of_k_points": [0.98, 0.97, 0.95, 0.98], "with_only_the_seven_nearest_put_down_to_the_array": 0.94, "with_the_array's_own_slowing": 0.67, "weight_kept_percent": 67, "on_the_dopant_percent": 15.0, "mostly_in_its_shell": "p", "on_the_replaced_atom_when_undoped_percent": 2.2}, "scattering_potential_for_holes_eV_ang3": 240.0, "notes": ["The mass with the dopant is rough, and may change much with the cell, since the band keeps only 67% of its weight at the sampled k-points."]}, "agreement": "The methods agree on the number of free carriers. At the undoped lattice the gap narrows in HSE06, r²SCAN, TASK and LAK. Against the rigid bands', the optical mass changes by no more than 8% in HSE06, r²SCAN, TASK and LAK."}, "run_times": ["PBEsol relaxation of a doped cell in VASP, 12 runs (64 atoms): 311 to 613 s each on 8 vCPUs (AMD EPYC, Intel Xeon).", "r²SCAN+rVV10 relaxation of a doped cell in VASP, 3 runs (64 atoms): 1,610 to 6,642 s each on 32 vCPUs (AMD EPYC, Intel Xeon).", "r²SCAN bands of the doped cell in VASP (64 atoms): 1,213 s on 32 vCPUs (AMD EPYC).", "r²SCAN+rVV10 stress of the doped cell in VASP (64 atoms): 2,148 s on 32 vCPUs (AMD EPYC).", "r²SCAN+rVV10 stress of the undoped cell in VASP (64 atoms): 1,650 s on 32 vCPUs (AMD EPYC).", "r²SCAN bands of the undoped cell in VASP (64 atoms): 1,518 s on 32 vCPUs (AMD EPYC).", "r²SCAN bands of the undoped cell with carriers in a uniform background in VASP (64 atoms): 1,380 s on 32 vCPUs (Intel Xeon).", "TASK bands of the doped cell in VASP (64 atoms): 1,502 s on 32 vCPUs (AMD EPYC).", "TASK bands of the undoped cell in VASP (64 atoms): 1,392 s on 32 vCPUs (AMD EPYC).", "TASK bands of the undoped cell with carriers in a uniform background in VASP (64 atoms): 1,741 s on 32 vCPUs (Intel Xeon).", "LAK bands of the doped cell in VASP (64 atoms): 1,391 s on 32 vCPUs (Intel Xeon).", "LAK bands of the undoped cell in VASP (64 atoms): 859 s on 32 vCPUs (AMD EPYC).", "LAK bands of the undoped cell with carriers in a uniform background in VASP (64 atoms): 1,594 s on 32 vCPUs (AMD EPYC).", "HSE06 bands of the doped cell in VASP (64 atoms): 9,360 s on 32 vCPUs (AMD EPYC).", "HSE06 bands of the undoped cell in VASP (64 atoms): 11,531 s on 32 vCPUs (AMD EPYC).", "HSE06 bands of the undoped cell with carriers in a uniform background in VASP (64 atoms): 10,485 s on 32 vCPUs (Intel Xeon)."]}